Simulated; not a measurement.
{"formula": "Zr3TlIn2", "space_group": "P4/mmm", "property": "orbital make-up of the electronic states", "method": {"name": "r²SCAN, with Löwdin's projections of the states", "program": "our DFT code", "known_error": "In our tests on 61 crystals, our DFT code and VASP agreed within 0.05 eV on a centre and 1 point on a share nine times in ten, but another choice of orbitals often changes a share by 10 to 60% of itself, and typically moves a centre by 0.1 eV, or by 0.3 for an early metal's d and 0.7 for a metal's p."}, "notes": ["Our DFT code projects the states on free atoms' orbitals, made orthogonal by Löwdin's method, and our own script averages over energy, so counts and shares are approximate.", "A shell's centre is the mean energy of the middle 80% of its filled states, over all its element's atoms, and its marks are the means around their 10% and 90% points. Its count includes its share of the bonds, so a formally empty shell has one too.", "Energies are from the Fermi level, and states are counted down to −17 eV. A shell may have gaps between its marks, so its centre is a mean and needn't be a level. Weight in a distant band can pull a mark far out, and the centre too.", "Densities of states are of both spins, and are converged to about 5%, except beside narrow peaks and in dips. Those at the Fermi level are averaged over about 0.1 eV, so beside a steep edge they take in its tail.", "The rest of the states lies in shells that aren't named, such as most elements' outer s, or in no orbital, as between the atoms. Most metals' empty p shells aren't projected on, so their neighbours' counts and shares take in part of that weight.", "These states are calculated without spin–orbit coupling, which would split In 5p and Tl 6p."], "values": {"filled_shells": {"Zr 4d": {"electrons_per_atom": 3.1, "centre_eV": -1.55, "lower_mark_eV": -4.8, "upper_mark_eV": -0.3}, "Tl 6s": {"electrons_per_atom": 1.2, "centre_eV": -7.14, "lower_mark_eV": -9.4, "upper_mark_eV": -3.5}, "Tl 6p": {"electrons_per_atom": 2.2, "centre_eV": -2.77, "lower_mark_eV": -7.5, "upper_mark_eV": -0.8}, "In 5s": {"electrons_per_atom": 1.1, "centre_eV": -6.17, "lower_mark_eV": -8.2, "upper_mark_eV": -3.0}, "In 5p": {"electrons_per_atom": 2.3, "centre_eV": -2.78, "lower_mark_eV": -6.5, "upper_mark_eV": -0.9}}, "states_at_the_fermi_level_per_eV_per_atom": 0.57, "mean_states_per_eV_per_atom_in_ranges_from_the_fermi_level": {"−1.5 to 0 eV": 0.75, "−0.3 to 0 eV": 0.66, "0 to 0.3 eV": 0.55, "0 to 1.5 eV": 0.55}, "shares_at_the_fermi_level_percent": {"Zr 4d": 78, "In 5p": 10, "Tl 6p": 5, "Tl 6s": 1, "In 5s": 1, "the rest": 5}, "states_at_the_fermi_level_per_eV_per_atom_of_its_element": {"Zr 4d": 0.88, "Tl 6s": 0.039, "Tl 6p": 0.18, "In 5s": 0.017, "In 5p": 0.17}}, "structure": {"cell": {"a": 3.166, "c": 13.258}, "sites": [["Zr", "1a", 0, 0, 0], ["Zr", "2g", 0, 0, 0.3304], ["Tl", "1d", 0.5, 0.5, 0.5], ["In", "2h", 0.5, 0.5, 0.1659]], "relaxed_in": "r²SCAN", "starting_structure": "a calculated one from the Alexandria database"}, "ground_state": {"method": "r²SCAN", "program": "our DFT code", "energy_above_hull_meV_per_atom": 1, "magnetic_order": "none"}, "notes_on_the_results": {"notes": ["Within 1.5 eV of the Fermi level the density of states, per eV and atom and averaged over about 0.1 eV, is highest (0.99) at −0.65 eV. It stays above half of that from −2.93 to +0.38 eV, which reaches beyond those 1.5 eV. Within 1.5 eV of the Fermi level it is lowest (0.39) at +0.60 eV."]}, "run_times": {"this_property": ["Our DFT code, r²SCAN single point with density of states (6 atoms, 363 k-points, 2,205-point k-mesh for the density of states): 42 s on 4 vCPUs (Intel Xeon)."]}}